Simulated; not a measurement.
{"formula": "Ca2W3O8", "space_group": "Cm", "property": "lattice thermal conductivity", "of": {"temperature_K": 600}, "method": {"name": "the phonons' Boltzmann equation with three-phonon, four-phonon and isotope scattering, and wave-like tunnelling between branches, on forces from r²SCAN+U", "program": "The DFT code, phono3py 4.13 and FourPhonon 1.3, with our own scripts for the force constants", "known_error": "In our test of r²SCAN near 300 K on 44 crystals that are bonded in three dimensions, it lay typically 13% above single crystals' measured values and 50% above polycrystals', and one in ten was off by a factor of 2."}, "notes": ["The crystal is taken as perfectly ordered, and any mixing of its elements on one kind of site, as in a solid solution, would usually lower the conductivity, and greatly if their masses differ widely.", "The conductivity is a mean over directions, for the perfect lattice as it is at 0 K, whether or not that survives to this temperature.", "The force constants were fitted to the forces in 142 randomly displaced supercells, with Born charges found by perturbation theory with r²SCAN+U.", "The strongest bonds set the cubic forces' share, which says little of a loosely held atom.", "The carriers' medians are weighted by the heat that each mode carries, and that of the free path needn't be the product of the other two. These medians follow whichever modes still carry the heat, so more scattering can raise them.", "Branches are counted from the lowest at each wavevector.", "The phonons' mesh has 810 wavevectors, and a listed mode's share of the heat is that of all its equivalent wavevectors together. The modes nearest Γ also stand for the longer waves that the mesh misses, so their shares, and those of the lowest frequencies, depend on the mesh.", "Tunnelling between branches is in the conductivity, and is left out of the shares of the heat and of the medians.", "An element's sites are numbered in the order in which the structure lists them.", "Wavevectors q are in the reciprocal axes of the conventional cell.", "The values leave out spin–orbit coupling.", "The remaining notes are on the crystal's structure and ground state.", "A U works against bonds between atoms of Mo or W, and favours moments in their place. There are such bonds in this crystal, whose energy above the hull may therefore be much too high, unless the competing phases have them too.", "In our tests on oxides, the gap in r²SCAN with a U missed measured ones by 0.5 eV on average, and was about as often too wide as too narrow."], "caution": "The crystal's structure or ground state is in some doubt; see the notes after the results.", "structure": {"cell": {"a": 11.528, "b": 5.834, "c": 5.065, "beta": 105.64}, "sites": [["Ca", "2a", 0, 0, 0], ["Ca", "2a", 0.4416, 0, 0.3269], ["W", "2a", 0.714, 0, 0.0996], ["W", "4b", 0.2142, 0.2694, 0.6687], ["O", "2a", 0.1162, 0, 0.7185], ["O", "2a", 0.3082, 0, 0.5777], ["O", "2a", 0.5797, 0, 0.7378], ["O", "2a", 0.8195, 0, 0.5308], ["O", "4b", 0.117, 0.2771, 0.2647], ["O", "4b", 0.3333, 0.2698, 0.0352]], "relaxed_in": "r²SCAN+U (U = 3 eV on W)", "starting_structure": "a calculated one from the Open Quantum Materials Database"}, "values": {"conductivity_W_per_m_K": 5.0, "conductivity_by_axis_W_per_m_K": {"a": 3.5, "b": 5.4, "c": 6.1}, "isotopically_pure_conductivity_W_per_m_K": 5.0, "conductivity_in_100_nm_grains_W_per_m_K": 3.5, "conductivity_by_axis_within_one_100_nm_grain_W_per_m_K": {"a": 2.3, "b": 4.1, "c": 4.3}, "frequency_below_which_heat_is_carried_in_100_nm_grains_cm-1": {"50%": 70, "90%": 174}, "percent_of_heat_by_the_lowest_three_branches_in_100_nm_grains": 81, "lattice_thermal_diffusivity_mm2_per_s": 1.6, "isochoric_heat_capacity_MJ_per_m3_K": 3.03, "heat_carriers": {"median_free_path_nm": 30, "median_speed_km_per_s": 3.0, "median_lifetime_ps": 8.7, "percent_of_heat_capacity_that_carries_half_the_heat": 0.77}, "frequency_below_which_heat_is_carried_cm-1": {"50%": 58, "90%": 140}, "percent_of_heat_by_frequency_cm-1": {"0 to 25": 11, "25 to 50": 29, "50 to 75": 25, "75 to 100": 16, "100 to 125": 6, "125 to 150": 3, "150 to 175": 2, "175 to 200": 1, "200 to 225": 1, "over 225": 5}, "percent_of_heat_by_branch": {"1": 25, "2": 32, "3": 30, "4": 3, "5": 2, "6": 1, "7 to 39": 8}, "modes_that_carry_the_most_heat": [{"branch": 3, "at": "q = (0, 0, 1/9)", "equivalent_wavevectors": 2, "frequency_cm-1": 46, "speed_km_per_s": 6.1, "lifetime_ps": 30, "percent_of_heat": 3.1}, {"branch": 3, "at": "q = (1/5, 0, 0)", "equivalent_wavevectors": 2, "frequency_cm-1": 32, "speed_km_per_s": 5.3, "lifetime_ps": 38, "percent_of_heat": 2.3}, {"branch": 3, "at": "q = (0, 1/9, 0)", "equivalent_wavevectors": 2, "frequency_cm-1": 37, "speed_km_per_s": 5.7, "lifetime_ps": 27, "percent_of_heat": 2.1}, {"branch": 3, "at": "q = (1/5, 1/9, −1/9)", "equivalent_wavevectors": 4, "frequency_cm-1": 57, "speed_km_per_s": 5.4, "lifetime_ps": 15, "percent_of_heat": 1.9}, {"branch": 2, "at": "q = (1/5, 1/9, 0)", "equivalent_wavevectors": 4, "frequency_cm-1": 29, "speed_km_per_s": 3.3, "lifetime_ps": 42, "percent_of_heat": 1.9}, {"branch": 3, "at": "q = (0, 1/9, 1/9)", "equivalent_wavevectors": 4, "frequency_cm-1": 57, "speed_km_per_s": 5.4, "lifetime_ps": 14, "percent_of_heat": 1.9}, {"branch": 3, "at": "q = (1/5, 0, −1/9)", "equivalent_wavevectors": 2, "frequency_cm-1": 50, "speed_km_per_s": 5.9, "lifetime_ps": 19, "percent_of_heat": 1.8}, {"branch": 1, "at": "q = (1/5, 0, −1/9)", "equivalent_wavevectors": 2, "frequency_cm-1": 20, "speed_km_per_s": 2.7, "lifetime_ps": 84, "percent_of_heat": 1.6}], "heat_capacity_weighted_anharmonic_linewidth_percent_of_frequency": 2.5, "cubic_forces_at_classical_thermal_displacements_percent_of_harmonic": 18, "four_phonon_percent_of_heat_carrying_phonons_scattering": 6, "tunnelling_percent_of_conductivity": 7}, "ground_state": {"method": "r²SCAN+U", "program": "dft", "energy_above_hull_meV_per_atom": 170, "magnetic_order": "none"}, "notes_on_the_results": {"notes": ["The conductivity would be 6% higher without four-phonon scattering, and unchanged in the relaxation-time approximation.", "Our own correction for the longest sound waves, which phono3py's mesh samples poorly, gives 12% of the conductivity.", "The grains' walls are taken to scatter every phonon. The conductivity in grains includes 0.37 W/(m K) of tunnelling, which was calculated again with the walls' scattering added to the modes' widths. The values by axis within one grain include tunnelling.", "Tunnelling isn't calculated again for the mean values without four-phonon scattering and with one isotope of each element, but is held at 0.37 W/(m K).", "By the fitted force constants, the lowest optical mode at Γ is 136 cm⁻¹, with 60% of its kinetic energy on W (51% on W2), 28% on Ca (24% on Ca1) and 12% on O; and the lowest mode of the waves that double the cell, at the zone-boundary point q = (1, 0, 0), is 44 cm⁻¹, moving the atoms mostly along b, with 84% of its kinetic energy on W (61% on W2 and 23% on W1) and 15% on O. A mode can be low because its atoms are heavy, so these shares needn't show which atom is held most loosely.", "A separate calculation of its harmonic spectrum, by frozen waves, found no imaginary mode at its own wavevectors.", "The remaining notes are on the crystal's structure and ground state.", "The lowest calculated mixture of competing phases rests on the fitted energy of W, with which that metal's compounds are usually off by 0.1 eV for each of its atoms, and seldom by over 0.3. Alloys and other metal-rich compounds of W are left out in r²SCAN+U, and one of them might lower the mixture."]}, "run_times": {"this_property": ["Drawing of randomly displaced supercells: 2 s on 4 vCPUs (AMD EPYC).", "r²SCAN+U single point, 140 runs: from 9 s (39 atoms, 18 k-points) to 40 s (65 atoms, 12 k-points) on 16 vCPUs, summing to 34 min.", "r²SCAN+U single point, 6 runs (39 atoms, 12 k-points): 16 to 20 s each on 4 vCPUs (AMD EPYC), summing to 1.9 min.", "r²SCAN+U DFPT permittivity and Born charges with their ground state (13 atoms, 96 k-points, further k-points of its own for the field's response): 26 s on 16 vCPUs (AMD EPYC).", "phono3py and FourPhonon, phonon Boltzmann transport with three-phonon scattering and randomly sampled four-phonon processes, after a fit of force constants to given forces (13 atoms, 810 three-phonon q-points): 11 min on 16 vCPUs (AMD EPYC).", "Together these used 12 vCPU-hours."]}}